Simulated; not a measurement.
{"material": "amorphous Ga₀.₈Zr₀.₂O₁.₆ on SiGe₃", "family": "amorphous insulators on silicon, germanium and other cubic channels", "design": {"channel": "SiGe3", "host": "Ga", "guest": "Zr", "share": 0.2, "nitrogen": 0}, "what": "one cell of amorphous Ga₀.₈Zr₀.₂O₁.₆", "formula": "Ga36Zr9O72", "method": "Quenched from the melt with the learned potential PET-MAD, which also gave the vibrations, and relaxed with its cell in r²SCAN (our DFT code). The gap with vibrations is from one snapshot, so its difference from the gap at rest is noisy. A gap is at Γ. It passes over one filled level for every 20 anions, and up to as many empty ones that are spread over fewer than ten atoms. The optical permittivity is from r²SCAN in VASP.", "check_against_measurements": {"summary": "This method failed its check, against internal photoemission from one group on 12 channels and photoemission from seven groups on silicon. Between channels, a change in the insulator's conduction edge over the channel's valence edge was 0.68 eV off (root mean square), where 0.5 was allowed and predicting no change gives 0.70. A change of insulator was 0.69 eV off for electrons, against 0.64, and 0.87 for holes, against 0.92. Without silica, both were about twice as far off as predicting no change. Against internal photoemission, the conduction edges of insulators other than silica lay 0.5 eV too low on silicon, on average, and 0.5 eV too high on germanium. Barriers for holes were 0.7 eV too high on average, and Al₂O₃'s and HfO₂'s on silicon 0.9 to 2.3 eV too high. Nine of the alloy channels weren't compared, SiGe among them. The channel's gap, which the barrier for electrons subtracts, is unchecked, as are the density, the permittivity and the bonds.", "properties": {}}, "caveats": ["By our own rule, a cell is partly crystallised if its cations' strongest Bragg peak is over half a perfect crystal's. Glassy ones have 0.15 to 0.4 of it, and some lie between.", "The hybrid's gaps of these glasses can miss those of real films by about 2 eV either way. Silica's is 9.9 eV against a measured 8.9 (Afanas'ev and Stesmans, 2000)."], "quench_ps": 13.8, "partly_crystallised": false, "density_g_cm3": 4.867, "optical_permittivity_zz": 3.564, "gap_ev": {"r2scan": 3.149, "hse06": 4.268, "dielectric_dependent_pbe0": 5.314, "dielectric_dependent_pbe0_with_vibrations": 4.987}, "cations": {"Ga": {"anions_around": 4.5, "median_bond_angstrom": 1.884}, "Zr": {"anions_around": 6.333, "median_bond_angstrom": 2.137}}, "largest_force_left_ev_angstrom": 0.041, "structure_from_learned_potential": {"lattice_angstrom": [[11.526, 0.0, 0.0], [0.0, 11.526, 0.0], [0.0, 0.0, 11.526]], "sites_fractional": [["O", 0.7196, 0.111, 0.1211], ["Ga", 0.1864, 0.6463, 0.7527], ["O", 0.3502, 0.733, 0.5421], ["O", 0.6918, 0.6223, 0.0755], ["Ga", 0.2659, 0.9071, 0.0269], ["O", 0.2767, 0.539, 0.0891], ["Ga", 0.2898, 0.6124, 0.4515], ["O", 0.0847, 0.6279, 0.1687], ["O", 0.1069, 0.1603, 0.9055], ["Ga", 0.0282, 0.2749, 0.9833], ["O", 0.0251, 0.9934, 0.7166], ["O", 0.1601, 0.6062, 0.5883], ["O", 0.1409, 0.9345, 0.2564], ["O", 0.9619, 0.8608, 0.508], ["O", 0.3097, 0.0333, 0.1137], ["O", 0.6573, 0.177, 0.6288], ["O", 0.7562, 0.6061, 0.5459], ["O", 0.8823, 0.2178, 0.9749], ["Ga", 0.3477, 0.3798, 0.6227], ["Ga", 0.6663, 0.315, 0.516], ["O", 0.2408, 0.0709, 0.7458], ["O", 0.3036, 0.1187, 0.3156], ["O", 0.2037, 0.9424, 0.5284], ["O", 0.6274, 0.9793, 0.7896], ["O", 0.2335, 0.3585, 0.735], ["Ga", 0.5787, 0.8558, 0.3316], ["Zr", 0.5986, 0.4778, 0.9876], ["O", 0.1802, 0.7245, 0.3812], ["Ga", 0.0123, 0.3013, 0.2421], ["Ga", 0.3599, 0.4003, 0.0795], ["O", 0.3538, 0.3196, 0.2219], ["Ga", 0.6947, 0.5329, 0.6888], ["O", 0.2148, 0.6528, 0.9207], ["Ga", 0.906, 0.982, 0.6104], ["Ga", 0.3269, 0.169, 0.462], ["O", 0.9864, 0.5773, 0.445], ["O", 0.4898, 0.4888, 0.1553], ["Ga", 0.6203, 0.7603, 0.06], ["O", 0.0411, 0.3869, 0.1096], ["Zr", 0.579, 0.2364, 0.7773], ["O", 0.3707, 0.8853, 0.9105], ["O", 0.9655, 0.9947, 0.0658], ["O", 0.8202, 0.3681, 0.5001], ["Ga", 0.9847, 0.6188, 0.291], ["O", 0.7343, 0.7832, 0.385], ["Ga", 0.269, 0.189, 0.1655], ["O", 0.8916, 0.0091, 0.304], ["Ga", 0.8136, 0.5372, 0.1227], ["O", 0.7576, 0.93, 0.5862], ["Ga", 0.4479, 0.6429, 0.637], ["Ga", 0.0227, 0.0197, 0.8914], ["O", 0.2842, 0.2686, 0.0149], ["O", 0.1947, 0.1934, 0.5406], ["O", 0.2333, 0.4711, 0.4048], ["O", 0.0599, 0.4025, 0.893], ["Ga", 0.367, 0.6012, 0.9164], ["Ga", 0.7618, 0.1119, 0.285], ["O", 0.6714, 0.565, 0.8547], ["O", 0.4513, 0.0709, 0.5145], ["O", 0.352, 0.6195, 0.7591], ["O", 0.7076, 0.8779, 0.0024], ["O", 0.1711, 0.7998, 0.7068], ["Ga", 0.0234, 0.033, 0.2077], ["Zr", 0.1185, 0.785, 0.5371], ["O", 0.1461, 0.9149, 0.9207], ["O", 0.0304, 0.3836, 0.6115], ["O", 0.7309, 0.4048, 0.0954], ["Zr", 0.0942, 0.547, 0.001], ["O", 0.8643, 0.2391, 0.2329], ["O", 0.5615, 0.8604, 0.5015], ["Ga", 0.9515, 0.2746, 0.515], ["Ga", 0.0014, 0.4537, 0.7507], ["Ga", 0.6912, 0.7611, 0.5467], ["O", 0.0434, 0.5983, 0.8087], ["O", 0.7087, 0.1777, 0.4226], ["O", 0.5424, 0.7758, 0.1981], ["O", 0.8572, 0.9999, 0.8742], ["O", 0.4276, 0.451, 0.9329], ["O", 0.4069, 0.5129, 0.5509], ["Ga", 0.1311, 0.0763, 0.6193], ["Ga", 0.2514, 0.9119, 0.7885], ["Ga", 0.7861, 0.259, 0.0888], ["Zr", 0.437, 0.4235, 0.3511], ["O", 0.2741, 0.7891, 0.1404], ["O", 0.1027, 0.1743, 0.1917], ["O", 0.3999, 0.9089, 0.7002], ["Zr", 0.6297, 0.0455, 0.5144], ["O", 0.8151, 0.7566, 0.7886], ["O", 0.6469, 0.9989, 0.3349], ["O", 0.0323, 0.3413, 0.3919], ["O", 0.9629, 0.122, 0.5484], ["O", 0.4831, 0.6762, 0.0029], ["O", 0.4502, 0.1289, 0.8603], ["O", 0.9123, 0.5852, 0.0028], ["Ga", 0.8326, 0.5157, 0.4431], ["Ga", 0.8104, 0.0157, 0.0286], ["Ga", 0.477, 0.9747, 0.828], ["Ga", 0.8356, 0.6183, 0.8604], ["O", 0.4075, 0.6047, 0.3352], ["O", 0.6296, 0.3195, 0.9157], ["O", 0.6266, 0.3926, 0.6582], ["O", 0.5973, 0.6796, 0.66], ["O", 0.4279, 0.2854, 0.7227], ["O", 0.8476, 0.4974, 0.7519], ["O", 0.5959, 0.3987, 0.3965], ["Ga", 0.3022, 0.9695, 0.2632], ["Ga", 0.1343, 0.7749, 0.231], ["O", 0.9664, 0.7766, 0.2727], ["O", 0.4048, 0.886, 0.3455], ["Ga", 0.7453, 0.886, 0.8372], ["Zr", 0.285, 0.2219, 0.834], ["Ga", 0.1012, 0.4663, 0.4906], ["Ga", 0.8723, 0.8614, 0.3679], ["Zr", 0.4016, 0.6518, 0.1692], ["Zr", 0.3819, 0.9055, 0.5285], ["O", 0.8507, 0.5337, 0.2761], ["O", 0.3957, 0.3075, 0.4816]]}, "structure_after_r2scan": {"lattice_angstrom": [[11.584, -0.156, 0.001], [-0.156, 11.53, 0.098], [0.001, 0.098, 11.454]], "sites_fractional": [["O", 0.7186, 0.1132, 0.121], ["Ga", 0.1854, 0.6442, 0.7548], ["O", 0.3521, 0.7298, 0.5427], ["O", 0.6913, 0.6293, 0.0814], ["Ga", 0.2657, 0.9068, 0.0244], ["O", 0.2785, 0.5392, 0.0898], ["Ga", 0.2893, 0.6116, 0.4518], ["O", 0.0869, 0.6238, 0.1725], ["O", 0.1053, 0.1569, 0.9053], ["Ga", 0.0286, 0.2688, 0.9838], ["O", 0.0277, 0.9866, 0.7127], ["O", 0.1575, 0.6017, 0.5931], ["O", 0.1418, 0.9322, 0.2505], ["O", 0.9607, 0.8568, 0.5062], ["O", 0.3083, 0.0354, 0.108], ["O", 0.6436, 0.1806, 0.631], ["O", 0.7614, 0.614, 0.5499], ["O", 0.8786, 0.2135, 0.9819], ["Ga", 0.3422, 0.3769, 0.6215], ["Ga", 0.6653, 0.3136, 0.5179], ["O", 0.2414, 0.0696, 0.7438], ["O", 0.3071, 0.1155, 0.3116], ["O", 0.2024, 0.9363, 0.5241], ["O", 0.6262, 0.9563, 0.7755], ["O", 0.2239, 0.3401, 0.7268], ["Ga", 0.5782, 0.8589, 0.3308], ["Zr", 0.6017, 0.4855, 0.9905], ["O", 0.1804, 0.7229, 0.3831], ["Ga", 0.0131, 0.2976, 0.2437], ["Ga", 0.3608, 0.4026, 0.0819], ["O", 0.3514, 0.3216, 0.2256], ["Ga", 0.6965, 0.5394, 0.6922], ["O", 0.2144, 0.6496, 0.9205], ["Ga", 0.9073, 0.9772, 0.6075], ["Ga", 0.3296, 0.1651, 0.4586], ["O", 0.9872, 0.577, 0.4503], ["O", 0.4899, 0.493, 0.1615], ["Ga", 0.6232, 0.7667, 0.0588], ["O", 0.0441, 0.3827, 0.1089], ["Zr", 0.5762, 0.2544, 0.7786], ["O", 0.37, 0.8877, 0.9082], ["O", 0.9655, 0.9944, 0.0599], ["O", 0.8174, 0.3714, 0.5055], ["Ga", 0.9865, 0.6161, 0.2946], ["O", 0.7309, 0.7859, 0.3821], ["Ga", 0.2685, 0.1891, 0.1653], ["O", 0.8921, 0.0065, 0.2993], ["Ga", 0.8121, 0.546, 0.1274], ["O", 0.7584, 0.9268, 0.5837], ["Ga", 0.4475, 0.6405, 0.6374], ["Ga", 0.0243, 0.0131, 0.8872], ["O", 0.2858, 0.2694, 0.0147], ["O", 0.1935, 0.1854, 0.5285], ["O", 0.2299, 0.47, 0.409], ["O", 0.0583, 0.3998, 0.8935], ["Ga", 0.3673, 0.6038, 0.9184], ["Ga", 0.7641, 0.1108, 0.2866], ["O", 0.679, 0.5707, 0.8575], ["O", 0.4524, 0.0689, 0.5095], ["O", 0.3506, 0.6162, 0.7598], ["O", 0.7111, 0.8855, 0.0005], ["O", 0.1705, 0.7964, 0.7057], ["Ga", 0.0245, 0.0282, 0.2032], ["Zr", 0.1133, 0.7792, 0.5372], ["O", 0.1459, 0.9113, 0.9183], ["O", 0.0248, 0.3785, 0.6146], ["O", 0.7307, 0.4112, 0.1002], ["Zr", 0.0927, 0.5428, 0.0056], ["O", 0.862, 0.2425, 0.234], ["O", 0.5596, 0.8601, 0.501], ["Ga", 0.9425, 0.2727, 0.5154], ["Ga", 0.9975, 0.4501, 0.752], ["Ga", 0.6904, 0.7651, 0.5465], ["O", 0.0382, 0.5973, 0.8126], ["O", 0.7185, 0.1756, 0.4297], ["O", 0.5433, 0.7803, 0.1966], ["O", 0.8584, 0.0065, 0.8645], ["O", 0.4318, 0.4572, 0.938], ["O", 0.4051, 0.5114, 0.5509], ["Ga", 0.1339, 0.071, 0.6159], ["Ga", 0.2525, 0.9099, 0.7858], ["Ga", 0.7799, 0.2657, 0.0907], ["Zr", 0.438, 0.4258, 0.3534], ["O", 0.276, 0.7886, 0.1404], ["O", 0.1017, 0.1729, 0.1919], ["O", 0.3967, 0.9103, 0.6955], ["Zr", 0.6304, 0.0444, 0.5194], ["O", 0.8277, 0.7617, 0.7894], ["O", 0.6439, 0.0043, 0.3372], ["O", 0.0272, 0.3412, 0.3932], ["O", 0.9567, 0.1213, 0.549], ["O", 0.4858, 0.6807, 0.0019], ["O", 0.4562, 0.1281, 0.8484], ["O", 0.9151, 0.5858, 0.0073], ["Ga", 0.8309, 0.5199, 0.449], ["Ga", 0.8163, 0.0365, 0.0194], ["Ga", 0.4807, 0.9737, 0.8208], ["Ga", 0.8525, 0.6213, 0.8565], ["O", 0.4077, 0.6061, 0.3367], ["O", 0.6313, 0.3247, 0.924], ["O", 0.6288, 0.3981, 0.6593], ["O", 0.5968, 0.6782, 0.6594], ["O", 0.4251, 0.3108, 0.7413], ["O", 0.8475, 0.4966, 0.7522], ["O", 0.5951, 0.3968, 0.3985], ["Ga", 0.3035, 0.968, 0.2577], ["Ga", 0.1361, 0.7726, 0.2306], ["O", 0.9677, 0.773, 0.2724], ["O", 0.4041, 0.8847, 0.3409], ["Ga", 0.7493, 0.8843, 0.8378], ["Zr", 0.2841, 0.2182, 0.8343], ["Ga", 0.0981, 0.4632, 0.4942], ["Ga", 0.8732, 0.8576, 0.3642], ["Zr", 0.4045, 0.6544, 0.1698], ["Zr", 0.3794, 0.9028, 0.5232], ["O", 0.8476, 0.5372, 0.2818], ["O", 0.3947, 0.3055, 0.4848]]}, "run_times": ["r²SCAN and HSE06 on the channel's crystal in our DFT code (8 atoms): 227 s on 16 vCPUs (AMD EPYC).", "melt, quench and vibrations of the glass with PET-MAD, 6 runs (117 atoms): 2,547 to 2,969 s each on 4 vCPUs (AMD EPYC).", "r²SCAN relaxation of the glass in our DFT code, 6 runs (117 atoms): 190 to 483 s each on 16 vCPUs (AMD EPYC, Intel Xeon).", "levels of the glass in our DFT code, once with HSE06 and twice with dielectric-dependent PBE0, 6 runs (117 atoms): 322 to 690 s each on 16 vCPUs (AMD EPYC, Intel Xeon).", "melt and quench of the insulator on the channel with PET-MAD, 10 runs (247 atoms): 619 to 1,587 s each on 16 vCPUs (AMD EPYC, Intel Xeon).", "r²SCAN relaxation of the stack in our DFT code, 10 runs (247 atoms): 268 to 1,060 s each on 16 vCPUs (Intel Xeon)."]}